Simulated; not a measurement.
{"formula": "Pt6AuB3", "space_group": "P1", "property": "electric field gradients and quadrupole couplings", "method": {"name": "r²SCAN", "program": "dft", "known_error": "These runs use's own PAW data, which differ from the ground state's."}, "notes": ["The gradients are for atoms at rest. Vzz is the tensor's principal value of largest size. A coupling is the size of eQVzz/h, for the isotope's tabulated quadrupole moment Q (Stone, IAEA, INDC(NDS)-0833, 2021). A site's number counts its element's sites in the structure's order.", "Spin–orbit coupling is left out, which can move the gradients at and beside Pt and Au. In our tests it moved some heavy elements' by next to nothing, and Bi's in Bi₂Se₃ by over half."], "caution": "Some of these results are doubtful; see the notes after them.", "structure": {"cell": {"a": 5.578, "b": 5.623, "c": 5.608, "alpha": 65.4, "beta": 60.45, "gamma": 85.13}, "sites": [["Pt", "1a", 0, 0, 0], ["Pt", "1a", 0.0196, 0.0861, 0.4556], ["Pt", "1a", 0.0408, 0.5185, 0.5806], ["Pt", "1a", 0.3961, 0.4545, 0.8413], ["Pt", "1a", 0.4998, 0.992, 0.5016], ["Pt", "1a", 0.7465, 0.4932, 0.201], ["Au", "1a", 0.497, 0.9361, 0.0166], ["B", "1a", 0.1085, 0.7413, 0.7768], ["B", "1a", 0.3604, 0.3828, 0.2594], ["B", "1a", 0.7638, 0.6979, 0.4427]], "relaxed_in": "r²SCAN", "starting_structure": "a calculated one from the Alexandria database"}, "values": {"sites": {"Pt1": {"Vzz_1e21_V_per_m2": -5.82, "asymmetry": 0.85}, "Pt2": {"Vzz_1e21_V_per_m2": 10.3, "asymmetry": 0.57}, "Pt3": {"Vzz_1e21_V_per_m2": 11.7, "asymmetry": 0.77}, "Pt4": {"Vzz_1e21_V_per_m2": -16.3, "asymmetry": 0.33}, "Pt5": {"Vzz_1e21_V_per_m2": 10.0, "asymmetry": 0.97}, "Pt6": {"Vzz_1e21_V_per_m2": -20.3, "asymmetry": 0.34}, "Au": {"Vzz_1e21_V_per_m2": -12.4, "asymmetry": 0.95, "Vzz_axis": "towards a neighbouring Pt", "isotope": "197Au", "quadrupole_coupling_size_MHz": 164, "highest_NQR_line_MHz": 93.3}, "B1": {"Vzz_1e21_V_per_m2": 0.45, "asymmetry": 0.46, "isotope": "11B", "quadrupole_coupling_size_MHz": 0.446, "highest_NQR_line_MHz": 0.23}, "B2": {"Vzz_1e21_V_per_m2": 0.84, "asymmetry": 0.62, "isotope": "11B", "quadrupole_coupling_size_MHz": 0.824, "highest_NQR_line_MHz": 0.437}, "B3": {"Vzz_1e21_V_per_m2": 0.7, "asymmetry": 0.29, "isotope": "11B", "quadrupole_coupling_size_MHz": 0.682, "highest_NQR_line_MHz": 0.346}}}, "ground_state": {"method": "r²SCAN", "program": "dft", "energy_above_hull_meV_per_atom": 94, "magnetic_order": "none"}, "notes_on_the_results": {"notes": ["By Löwdin's projections in the DFT code, Au's d orbitals hold 9.69 electrons, and dxy + dx²−y² − (dxz + dyz)/2 − dz² is +0.02, with z along the axis of Vzz. These counts move charge from anions to cations, so they compare only between sites with like neighbours, and to about 0.03 electron. A positive imbalance makes Vzz more positive, but uneven p orbitals, which aren't counted, often outweigh it.", "The gradient at Pt1, Pt2, Pt3, Pt4, Pt5 and Pt6 is what is left of large parts that cancel.", "The gradient at Au is less sure than the known error says. Those of linear gold(I) were 11 to 38% too small, and those of square-planar gold(III) up to 1.9 mm/s off, most of all where the measured one is near zero.", "At Pt1, Pt2, Pt3, Pt4, Pt5, Pt6, B1, B2 and B3, a coarser mesh of k-points may change the gradient by up to a quarter, or by 0.04 × 10²¹ V/m² where it is small.", "We haven't compared a gradient at Pt1, Pt2, Pt3, Pt4, Pt5 and Pt6 with measurement, so the known error doesn't cover it.", "Where the asymmetry is near 1, Vzz's sign and axis say little."]}, "run_times": {"this_property": ["r²SCAN single point with electric field gradients (10 atoms, 3,150 k-points): 6.5 min on 16 vCPUs (Intel Xeon).", "r²SCAN single point with electric field gradients on a coarser k-mesh as a check (10 atoms, 1,560 k-points): 1.8 min on 16 vCPUs (Intel Xeon).", "r²SCAN single point (10 atoms, 9×9×9 k-mesh): 45 s on 16 vCPUs (AMD EPYC).", "Together these used 2.4 vCPU-hours."]}}